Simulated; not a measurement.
{"formula": "Mg2Si2AsP3", "space_group": "C2", "property": "point defect", "of": {"defect": "C on P's site", "site": ["P", "2b", 0, 0.7171, 0.5]}, "method": {"name": "HSE06 supercell at one k-point, with the atoms held where r²SCAN left them after a search in PBEsol, and corrected for its size", "program": "VASP 6.6.1, with our DFT code for the band gap and the permittivities, and pydefect 0.10.1 for the correction", "known_error": "Only two deep acceptors' levels were checked, which were 0.06 and 0.13 eV deeper than measured."}, "notes": ["Only the nearest neighbours are listed, so longer bonds may be left out.", "The remaining notes are on the crystal's structure and ground state.", "The gap in r²SCAN is typically 20 to 30% too narrow, by our tests."], "caution": "Some of these results are doubtful; see the notes after them.", "structure": {"cell": {"a": 11.771, "b": 5.752, "c": 5.788, "beta": 118.86}, "sites": [["Mg", "4c", 0.129, 0, 0.8723], ["Si", "4c", 0.127, 0.512, 0.3821], ["As", "2a", 0, 0.2937, 0], ["P", "2b", 0, 0.7171, 0.5], ["P", "4c", 0.2502, 0.2594, 0.7063]], "relaxed_in": "r²SCAN", "starting_structure": "a calculated one from the Open Quantum Materials Database"}, "values": {"host_band_gap_eV": 1.93, "stable_charges": null, "transition_levels": null}, "ground_state": {"method": "r²SCAN", "program": "our DFT code", "energy_above_hull_meV_per_atom": 3, "magnetic_order": "none"}, "notes_on_the_results": {"notes": ["Charges from +1 to −1 were calculated, in a supercell of 48 atoms whose images lie 10.5 Å apart. There, at one mean-value k-point, away from Γ, VASP relaxed seven defect structures with PBEsol, and then, with r²SCAN, the best at each charge that the defect held. A relaxation stops, often at its first step in the second functional, once it is predicted to gain under 4 meV more in the first or 8 meV in the second, and that gain is counted. One that runs out of steps may have up to 50 meV left. The size correction (after Kumagai and Oba) uses a static permittivity of 10.2 to 10.6 by axis. Of two sites it is on the one that is lowest at a charge of −1, by 0.14 eV in PBEsol. Its other charges were started only there, and on another site its levels may differ.", "VASP then ran HSE06 on four of the defect's structures and on the perfect cell, with the atoms held. Those are the states that were stable in r²SCAN or might become so, and the hybrid hasn't tested any other charge. The valence-band top is the perfect cell's highest level, moved by r²SCAN's step from its k-point to the true top, and the gap of 1.9 eV is HSE06's by our DFT code.", "A carrier is widely spread in the hybrid. In so small a cell its exchange with itself and the size correction then make its level too deep, so that isn't settled.", "A charge of +1 isn't counted, since its last carriers are probably the band's own, which only so small a cell holds near the defect.", "As the Fermi level rises through the gap, the defect's charge seems to go from +1 to −1. (+1/−1) isn't settled, and came out 0.07 eV above the valence-band top and 1.86 eV below the conduction-band bottom. It takes more than one electron at once, but there the charge 0 lies 0.00 eV higher, so near that a negative U isn't shown.", "Counting from the valence-band top, the study from r²SCAN's energies, in the same gap, has (0/−1) at 0.09 eV.", "At a charge of −1, it has 2 Si at 1.84 Å and 2 Mg at 2.22 Å, where P had 2 Si at 2.25 Å and 2 Mg at 2.54 Å. At a charge of +1, it has 2 Si at 1.83 Å and 2 Mg at 2.22 Å, where P had 2 Si at 2.25 Å and 2 Mg at 2.54 Å.", "At a charge of 0, HSE06 leaves a force of 1.2 eV/Å, net of any in the perfect cell, on an atom of a localised state that misses being stable by 0.00 eV, so that state might gain up to some tenths of an eV by relaxing. At a charge of +1 a carrier has a wide orbital, which in so small a cell gains up to 0.13 eV too much by exchange with itself, so it may be bound that much less.", "These further numbers aren't settled. Another state at a charge of 0 isn't counted, since a carrier has a wide orbital, which in so small a cell gains too much by exchange with itself. If it is counted, then by HSE06's own states, at +1, 0 and −1, (0/−1) lies 0.24 eV above the valence-band top. The energy of so spread a hole depends on the cell. At its one k-point, the perfect crystal's highest filled level lies 0.21 eV below the valence-band top, and the hole gains up to 0.13 eV by exchange with itself."]}, "run_times": {"this_property": ["Our DFT code, r²SCAN single point (8 atoms, 60 k-points): 11 s on 4 vCPUs (AMD EPYC).", "Our DFT code, HSE06 single point with band energies (8 atoms, 60 k-points, bands at 4 k-points): 62 s on 16 vCPUs (AMD EPYC).", "Our DFT code, r²SCAN single point with band energies (8 atoms, 5×5×5 k-mesh, bands at 4 k-points): 10 s on 4 vCPUs (AMD EPYC).", "Our DFT code, r²SCAN DFPT Γ-point phonons, permittivity and Born charges with their ground state (8 atoms, 96 k-points, further k-points of its own for the field's response): 38 s on 16 vCPUs (AMD EPYC).", "pydefect, finite-size charge corrections, 13 runs: 2 to 3 s each on 4 vCPUs (AMD EPYC), summing to 34 s.", "Its runs, timed or not, include those on the perfect crystal, and the semilocal search for the defect's structures."]}}